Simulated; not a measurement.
{"film": "amorphous Ga–Zn oxide (Ga:Zn = 2:1)", "defect": "an oxygen vacancy", "method": "Plane-wave PAW DFT in VASP 6.6.1, with the potentials In_d, Ga_d_GW, Zn, O and H, at 450 eV, in a periodic amorphous cell of about 72 metal atoms, made self-consistent at the one k-point (¼, ¼, ¼). Each run begins with a rough one in PBEsol, which in a charged cell gives a BRMIX warning, as it starts from neutral atoms. Every run is a single point at a structure that r²SCAN relaxed in our DFT code, in a cell that a learned potential had quenched. A defect's structure is a minimum from a search about one site. It needn't be the lowest there, nor its charge the stable one. The cell has one defect for about 100 O, and a uniform background cancels any charge. Its O are matched to the perfect film's by the least movement, which also names any vacant site, and a distance from the defect is from the nearest of that site and its H. r²SCAN and LAK are meta-GGAs, and HSE06 is a screened hybrid. A quadrupole coupling, as NMR sees it, is C_Q = eQV_zz/h, where V_zz is the largest principal value in size of the electric field gradient at the nucleus, with the atoms at rest and no spin. η is that tensor's asymmetry, from 0 to 1, and near 1 the sign of C_Q means little. Q is 2.85783 for ²H, −25.58 for ¹⁷O, 772 for ¹¹⁵In, 107 for ⁷¹Ga and 122 for ⁶⁷Zn, in mb (Pyykkö, Mol. Phys. 116, 1328, 2018), the last good to 8%. The cores are frozen, so their polarisation is left out. The atoms described are any H, any hydroxyl's O, the nearest metal to any H on metal and, where electrons are trapped, the nearby metal or pair of metals whose spheres gain most s electrons in r²SCAN. Beside an H, those must also match the metals that hold the electrons in our DFT code. If that leaves no O or no metal, the most changed one is added, which is that within 4 Å whose 1s level the defect moves most, up or down. In, Ga and Zn count as bonded to O within 2.65, 2.35 and 2.5 Å, and to H within 2.45, 2.2 and 2.25, and H to O within 1.3.", "film's_making": "The film is modelled by 8 cubic, periodic and stoichiometric cells of 168 atoms, with no surface and no hydrogen of their own. A learned potential cooled each from a melt, at 10 K/ps from 1,900 to 700 K, at no pressure. r²SCAN relaxed the cells to zero pressure, though a cube keeps a shear stress of about 1 GPa, and aged them: it put a vacancy (neutral, and +2) or a proton at each O, or a hydride beside each metal atom, relaxed, undid that and relaxed again, and kept any form that was over 0.04 eV lower with no O–O or metal–metal bond. A wider search can still find lower ones. A sputtered or ALD film isn't made so, and its structure may differ.", "known_errors": "Against PySCF's r²SCAN with all electrons in 11 small molecules, the gradients at In, Ga and Zn were on average 10 to 12% too small with the usual potentials, and 2 to 4% with semicore ones, which free the next s and p shells. With either they were about 4% too small at O, and 3% too large at H. In four cells of amorphous InGaZnO₄, semicore potentials raised In's by 10%, Ga's by 9% and Zn's by 4%. No value here is corrected for that. In five defects' cells with the usual potentials, a cutoff of 600 eV or four k-points moved an element's in r²SCAN by under 1% on average. No larger cell was tried, and no second code has repeated a film.", "lab_check": "Against seven measured couplings of Zn, Ga and O in crystalline oxides and hydroxides, r²SCAN's median miss was 20%, which misses our bar of 15%, LAK's 20% and HSE06's 18%. r²SCAN's were 20 to 26% too small at three Ga, 43% at the one Zn, and up to 17% too large at three O. With semicore potentials, which we tried afterwards, its median miss was 18%. We found none at In or H, or in a film.", "series": "Quadrupole couplings: oxygen vacancies in amorphous Ga–Zn oxide (Ga:Zn = 2:1)", "cell": {"name": "cell 8, site 77", "atoms_with_no_defect": "Ga48 Zn24 O96", "side_Å": 12.94, "film's_density_g/cm³": 5.08}, "charge": "0", "metals_about_the_vacant_site_in_the_perfect_film": "Ga2Zn", "atoms_within_4_Å_of_the_defect_or_described_below,_by_their_numbers_in_this_cell,_xyz_in_Å": "the vacant site: 0.00 0.00 0.00; Ga 22: -0.68 0.42 -1.28; Ga 3: -1.07 -0.42 1.27; Zn 59: 2.23 0.38 -1.23; O 164: 0.88 1.39 -2.12; O 161: -1.00 -1.06 -2.37; O 130: -0.71 -2.26 1.76; O 118: -2.89 0.11 1.00; Zn 54: 1.16 -2.28 1.84; O 86: -0.92 0.30 3.01; O 162: -2.02 1.60 -1.86; O 124: 3.13 0.75 0.37; O 115: -1.46 3.03 0.62; O 92: 1.58 -0.76 2.97; Ga 7: -1.94 -2.51 -1.74; O 89: 2.85 -1.35 -1.80; Ga 42: -2.92 1.95 1.03; Zn 51: 2.88 0.45 2.30; O 150: -3.08 -2.29 -0.32; O 144: -0.60 -3.65 -1.21; Zn 64: -1.42 3.41 -1.28", "nuclei": [{"nucleus": "¹⁷O of atom 164", "is": "the most changed O within 4 Å", "neighbours_(and_how_many_O_each_metal_has)": "Ga at 1.89 Å (4 O), Zn at 1.91 Å (3 O), Ga at 2.03 Å (3 O)", "from_the_defect_Å": 2.69, "in_the_perfect_film": "Ga at 1.87 Å (4 O), Ga at 1.91 Å (4 O), Zn at 2.02 Å (4 O)", "moved_from_there_Å": 0.08, "in_the_perfect_film_in_r²SCAN": {"C_Q_MHz": 6.23, "η": 0.83}, "C_Q_MHz": {"r²SCAN": 6.84, "LAK": 6.44, "HSE06": 7.01}, "η": {"r²SCAN": 0.8, "LAK": 0.8, "HSE06": 0.81}}, {"nucleus": "⁷¹Ga of atom 3", "is": "a metal with a share of the trapped electrons", "neighbours": "O at 1.89, 1.91 and 1.94 Å; nearest metal Ga at 2.72 Å", "from_the_defect_Å": 1.71, "in_the_perfect_film": "O at 1.86, 1.86, 1.89 and 1.90 Å; nearest metal Zn at 2.93 Å", "moved_from_there_Å": 0.19, "s_electrons_gained_in_r²SCAN": 0.09, "in_the_perfect_film_in_r²SCAN": {"C_Q_MHz": 18.2, "η": 0.59}, "C_Q_MHz": {"r²SCAN": 16.9, "LAK": 17.2, "HSE06": 17.4}, "η": {"r²SCAN": 0.82, "LAK": 0.92, "HSE06": 0.84}}, {"nucleus": "⁷¹Ga of atom 22", "is": "a metal with a share of the trapped electrons", "neighbours": "O at 1.86, 1.88 and 2.03 Å; nearest metal Ga at 2.72 Å", "from_the_defect_Å": 1.51, "in_the_perfect_film": "O at 1.82, 1.83, 1.87 and 1.91 Å; nearest metal Zn at 2.72 Å", "moved_from_there_Å": 0.37, "s_electrons_gained_in_r²SCAN": 0.08, "in_the_perfect_film_in_r²SCAN": {"C_Q_MHz": 18.6, "η": 0.38}, "C_Q_MHz": {"r²SCAN": 19.7, "LAK": 20.3, "HSE06": 20.4}, "η": {"r²SCAN": 0.56, "LAK": 0.62, "HSE06": 0.58}}], "other_atoms_within_4_Å": {"columns": "the atom (and its neighbours), its distance from the defect in Å, C_Q in MHz in the perfect film in r²SCAN, the same here in r²SCAN, LAK and HSE06, and η here in r²SCAN", "rows": ["Zn 59 (3 O, was 4 O) 2.58 22.6 55.6 56.4 55.7 0.18", "O 161 (Ga2Zn) 2.78 5.95 5.82 5.43 6.02 0.33", "O 130 (Ga2Zn) 2.95 5.57 5.83 5.61 5.91 0.44", "O 118 (Ga3) 3.06 6.27 5.96 5.58 6.17 0.16", "Zn 54 (3 O) 3.15 49.8 51.9 52.3 52.8 0.49", "O 86 (Ga3) 3.17 -5.44 5.40 -5.08 5.62 0.98", "O 162 (Ga2Zn) 3.18 4.75 4.84 -4.53 5.04 0.97", "O 124 (GaZn2) 3.24 4.91 5.50 5.08 5.70 0.09", "O 115 (Ga2Zn) 3.42 5.41 5.30 4.92 5.49 0.58", "O 92 (GaZn2) 3.45 4.99 4.97 4.66 5.12 0.50", "Ga 7 (4 O) 3.62 -5.3 -6.7 -6.7 -7.0 0.25", "O 89 (Ga2Zn) 3.63 5.92 5.74 5.29 5.97 0.15", "Ga 42 (4 O) 3.67 10.0 11.5 11.5 11.7 0.36", "Zn 51 (4 O) 3.72 -14.2 -12.9 13.2 -13.5 1.00", "O 150 (Ga3) 3.85 5.22 5.28 4.95 5.47 0.52", "O 144 (Ga2Zn) 3.89 5.27 5.21 4.78 5.40 0.20", "Zn 64 (4 O) 3.90 -20.0 -13.1 -13.2 -13.5 0.42"]}, "run_times": ["r²SCAN ground state, with core levels and field gradients, in VASP, 2 runs (167 to 168 atoms): 515 to 736 s each on 16 vCPUs (AMD EPYC, Intel Xeon).", "LAK ground state, with core levels and field gradients, in VASP (167 atoms): 1,057 s on 16 vCPUs (AMD EPYC).", "HSE06 ground state, with core levels and field gradients, in VASP (167 atoms): 2,861 s on 16 vCPUs (Intel Xeon)."]}